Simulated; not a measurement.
{"formula": "SnPO3F", "space_group": "P2_1/c", "property": "surface energy and band edges", "of": {"face": "(1 2 1)", "termination": "2 O, with O at 0.84 Å beneath it as cut"}, "method": {"name": "r²SCAN+rVV10 on a slab, with HSE06 for the band edges that are marked so", "program": "dft", "known_error": "In our tests on ten faces, ionisation energies were on average 0.4 eV off in HSE06 and 0.8 in r²SCAN, and up to 1.1 and 1.7 too low (MgO), and seven faces' affinities 0.3 and 0.4 eV off on average, and up to 0.9 and 1.2; the surface energy is untested."}, "notes": ["The band edges are the crystal's own, and leave out the face's states in the gap.", "Layers, chains or molecules can stay where the learned potential left them, with forces under the limit, so the outer atoms' moves are unsure.", "The cut isn't flat, but goes round some atoms.", "The slab is bare and stoichiometric. A learned potential (PET-OMat) chose its cut and starting positions, from which r²SCAN+rVV10 relaxed it, with its middle held. A reconstruction may have been missed.", "The values leave out spin–orbit coupling.", "The remaining notes are on the crystal's structure and ground state.", "The gap in r²SCAN+rVV10 is typically 20 to 30% too narrow, by our tests."], "caution": "Some of these results are doubtful; see the notes after them.", "structure": {"cell": {"a": 4.623, "b": 12.443, "c": 6.099, "beta": 98.1}, "sites": [["Sn", "4e", 0.0289, 0.1249, 0.2655], ["P", "4e", 0.4029, 0.6483, 0.8419], ["O", "4e", 0.2132, 0.7302, 0.7071], ["O", "4e", 0.2401, 0.5752, 0.9829], ["O", "4e", 0.3138, 0.1948, 0.5387], ["F", "4e", 0.4998, 0.5718, 0.6614]], "relaxed_in": "r²SCAN+rVV10", "starting_structure": "a calculated one from the Materials Project", "slab": {"atoms": 144, "thickness_A": 18.0, "surface_cell": {"a": 8.16, "b": 14.33, "gamma": 97.8}}}, "values": {"surface_energy_J_per_m2": 0.45, "ionisation_energy_eV": 6.65, "electron_affinity_eV": 2.96, "ionisation_energy_hse06_eV": 7.09, "electron_affinity_hse06_eV": 2.64, "gap_at_face_eV": 3.27, "empty_surface_states_below_conduction_bottom_eV": 0.41, "tensile_surface_stress_averaged_over_directions_N_per_m": 0.0, "outer_atoms_move_out_from_slab_middle_A": {"O": -0.61}}, "ground_state": {"method": "r²SCAN+rVV10", "program": "dft", "energy_above_hull_meV_per_atom": 0, "magnetic_order": "none"}, "notes_on_the_results": {"notes": ["Relaxing moves O atoms by up to 2.4 Å, so the values are of a face that has rearranged, and may no longer end as it was cut.", "The cut breaks 5.2 Sn–O (2.14 to 2.16 Å) bonds per nm², besides 1.7 Sn–O (2.92 Å) contacts, for the two new faces together."]}, "run_times": {"this_property": ["The learned potential PET-OMat, first guess at the structure, which DFT may not use (24 atoms): 13 s on 4 vCPUs (AMD EPYC).", "The learned potential PET-OMat, screening and relaxations of candidate slabs, 4 runs: from 3.7 min (at most 128 atoms, 1 face) to 20 min (at most 128 atoms, 14 faces) on 16 vCPUs, summing to 36 min.", "r²SCAN+rVV10 relaxation in a fixed cell, 6 runs (cell with vacuum): from 12 s (24 atoms, 12 k-points, 5 steps) to 5.7 min (144 atoms, 4 k-points, 8 steps) on 16 vCPUs, summing to 13 min.", "r²SCAN+rVV10 single point, 9 runs: from 10 s (24 atoms, 20 k-points, cell with vacuum) to 85 s (144 atoms, 4 k-points, cell with vacuum) on 16 vCPUs (AMD EPYC), summing to 5.6 min.", "r²SCAN+rVV10 single point, 3 runs (24 atoms): from 15 s (6 k-points, cell with vacuum) to 18 s (40 k-points) on 4 vCPUs (AMD EPYC), summing to 49 s.", "r²SCAN+rVV10 single point with band energies, 3 runs (cell with vacuum): from 45 s (48 atoms, 20 k-points, bands at 29 k-points) to 2.3 min (144 atoms, 6 k-points, bands at 17 k-points) on 16 vCPUs (AMD EPYC), summing to 5.3 min.", "r²SCAN+rVV10 single point with band energies, 2 runs (24 atoms, bands at 1 k-point): 14 s (20 k-points) and 16 s (18 k-points) on 4 vCPUs (AMD EPYC).", "HSE06 single point with band energies (24 atoms, 18 k-points, bands at 1 k-point): 22 s on 16 vCPUs (AMD EPYC).", "HSE06 single point, 2 runs (cell with vacuum): 91 s (24 atoms, 6 k-points) and 32 min (96 atoms, 2 k-points) on 16 vCPUs (AMD EPYC).", "HSE06 single point (96 atoms, 2 k-points, cell with vacuum): 33 min on 32 vCPUs (AMD EPYC).", "Together these used 43 vCPU-hours.", "These runs were for 3 cuts of its faces together."]}}